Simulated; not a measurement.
{"material": "amorphous SiO₂/largely crystalline HfO₂ with an oxide layer of 50% Yb and 50% Zr, at 3.6×10¹⁴ cations/cm²", "family": "thinner and thicker dipole layers between amorphous silica and largely crystalline hafnia", "design": {"dopant": "Zr", "codopant": "Yb", "share": 50, "cations": 4}, "added_cations_1e14_per_cm2": {"Yb": 1.81, "Zr": 1.81}, "method": "Learned potentials made this structure. NEP89 quenched the two films, and PET-MAD relaxed them, and then, with every mass set to 25 u, melted the middle of the stack at 5000 K, held it at 3200 K for 4.5 ps, cooled it to 1400 K in 9 ps and then to 100 K, and relaxed it. r²SCAN in VASP at 420 eV (PAW, Γ point, dipole correction) then relaxed it for up to 12 steps, towards 0.12 eV/Å. Atoms tagged 0 stayed where the potentials put them, and those tagged 2 moved as one body. A threshold shift is the vacuum step of a blank, which is the same stack with a layer of HfO₂, less this stack's. The learned potential is poor for open 4f shells, so it melted Lu in place of Yb, and only the DFT relaxation tells the two apart. There Yb is trivalent, with its 4f electrons held in the core, so their levels are left out of the gap. Our DFT code has no PAW file of Eu, Gd or Yb with 4f in the core, so VASP calculated these cells. The undoped ones are our DFT code's. The blank's layer has as many cations as this one. What HSE06 adds to the blank is taken from a blank with eight. No cell was tested for whether bonds still join the silica to the hafnia.", "check_against_measurements": "At this dose the method failed its check. With La, Al and Y, mean shifts from the blank were 0.165 V off, where predicting no shift gives 0.166, though the three came out in the measured order. From the stack with no layer, which wasn't the check's zero, they were 0.05 V off. The measured values were interpolated or scaled from other doses, and the other elements and quantities are unchecked at this one. No measured shift was compared for Yb. No measured shift was compared for Zr.", "limits": "There is no silicon channel, gate metal or fixed charge, and the layer was put at the interface by hand. The potentials have no explicit long-range electrostatics. PET-MAD's energies favour large dipoles more than r²SCAN's do, so it probably exaggerates differences between layers. The slab's free faces can set its gap. The melt's height is fixed by an assumed volume for each oxide, which the added thickness mostly repeats.", "note": "This is one small glass. Its step scatters from glass to glass by 0.6 to 1.2 V, depending on the layer, so only the mean of many is a prediction. A state's shares are of its weight inside VASP's PAW spheres, and another division would give other shares.", "zero_of_the_shifts": "The blank only adds HfO₂ to HfO₂, which should shift nothing, yet its vacuum step lies 0.21 ± 0.05 V from that of the stack with no layer, for an unknown cause. So the zero of these shifts is unsure by about that much, and those from the blank were mostly more negative than the measured ones. This layer's mean shift is negative from the blank and positive from the stack with no layer, so the calculation doesn't show which way it moves a threshold.", "threshold_shift_of_all_cells_V": {"mean": -0.121, "standard_error": 0.069, "cells": 128, "mean_from_the_stack_with_no_layer": 0.092}, "r2SCAN": {"vacuum_step_hafnia_less_silica_eV": -2.262, "slab_gap_eV": 3.72, "highest_filled_state_shares": {"Si": 0.01, "O": 0.95, "Hf": 0.0, "Zr": 0.0, "Yb": 0.04}, "lowest_empty_state_shares": {"Si": 0.0, "O": 0.14, "Hf": 0.84, "Zr": 0.02, "Yb": 0.0}, "threshold_shift_V": 0.704, "largest_force_left_eV_per_angstrom": 0.377, "dopants": {"Yb": {"effective_coordination_number": 4.88, "oxygen_bond_angstrom": 2.221, "share_of_its_oxygens_on_Si": 1.0, "share_of_its_oxygens_on_Hf": 0.1}, "Zr": {"effective_coordination_number": 4.48, "oxygen_bond_angstrom": 2.025, "share_of_its_oxygens_on_Si": 0.7, "share_of_its_oxygens_on_Hf": 0.5}}, "Si_O_Si_bridges": 39, "oxygens_on_one_Si": 19, "O_O_bonds": 0}, "structure_from_the_learned_potentials": {"cell_angstrom": [10.5, 10.5, 27.0], "elements": "Si O Si O Si O Si Si O O O Si O Si O O O Si O O O O Si O Si O O O O Si O O O O O O Si Si Si Si Si O O O O O Si O O O O O O O O O Si O O O Si Si O O O Si O Si O O Si Si O O Hf Hf O O Hf O Hf O O O O Hf Hf O Hf O Hf O O Hf O O O O O Hf O Hf O O O O Hf O O O O Hf O O Hf O O Hf Hf O O Hf O Hf Hf O Hf O O O Hf O O O Hf O O O O O O Hf Hf O O Zr O O Yb O O Yb O Zr O", "tags": "01010000111111011111110110011001001011101000011110000010000101001101001012122112212112211222111221112121111122121111221112221212122122122212122211111111111", "positions_angstrom": [[3.743, 9.258, 7.199], [5.216, 3.901, 10.697], [0.996, 9.025, 6.358], [5.118, 1.231, 10.805], [5.669, 6.847, 7.366], [3.729, 0.395, 7.413], [1.188, 6.043, 6.038], [9.689, 3.949, 5.807], [0.461, 6.829, 12.131], [5.27, 9.31, 11.878], [0.665, 2.742, 11.648], [8.729, 1.247, 9.279], [1.73, 7.001, 9.871], [2.182, 3.37, 11.768], [6.398, 7.084, 8.791], [8.829, 6.878, 13.325], [6.74, 3.662, 12.722], [7.897, 6.746, 14.654], [0.207, 4.431, 9.765], [8.74, 0.189, 10.48], [8.541, 2.476, 13.925], [2.712, 3.014, 13.257], [3.985, 4.706, 6.16], [9.165, 10.412, 15.98], [7.433, 3.571, 14.232], [5.349, 4.508, 5.234], [6.988, 3.467, 7.068], [8.815, 2.63, 10.322], [6.017, 0.949, 13.227], [10.188, 5.199, 8.473], [9.614, 4.097, 7.434], [3.044, 7.378, 12.208], [8.946, 6.193, 8.757], [3.477, 3.138, 6.398], [2.191, 4.968, 11.589], [4.702, 2.614, 8.48], [6.151, 4.799, 11.655], [10.022, 5.812, 13.018], [4.522, 2.582, 10.099], [4.295, 1.884, 7.096], [9.996, 3.604, 10.94], [2.595, 9.152, 6.05], [4.532, 5.652, 7.41], [8.241, 4.316, 5.102], [0.747, 9.041, 7.969], [2.969, 2.671, 10.541], [1.938, 6.56, 11.417], [8.246, 7.877, 10.581], [0.111, 5.126, 14.345], [8.18, 1.117, 6.064], [0.695, 7.567, 5.691], [9.844, 1.242, 8.073], [0.072, 10.287, 5.87], [0.232, 5.026, 5.221], [1.047, 9.354, 10.488], [2.716, 5.594, 5.635], [6.854, 4.629, 5.916], [5.634, 1.477, 6.283], [7.288, 1.22, 8.474], [9.442, 4.638, 12.043], [9.772, 1.103, 6.422], [9.88, 10.211, 14.449], [5.046, 8.304, 6.863], [3.22, 8.6, 8.592], [7.253, 5.416, 10.648], [7.698, 6.681, 9.709], [6.85, 6.189, 6.426], [1.694, 8.55, 9.26], [0.929, 5.877, 7.65], [10.278, 2.436, 5.623], [4.92, 0.349, 12.202], [7.044, 1.832, 6.978], [6.961, 1.524, 17.804], [3.132, 3.133, 19.886], [5.414, 1.442, 16.415], [1.883, 6.625, 21.472], [5.987, 4.879, 21.896], [6.662, 7.762, 14.419], [2.815, 10.126, 17.772], [0.737, 4.876, 21.898], [1.884, 3.127, 21.472], [4.322, 1.334, 18.205], [8.382, 3.126, 19.886], [3.59, 0.598, 15.889], [9.492, 3.082, 16.351], [9.795, 8.375, 20.368], [7.134, 3.127, 21.472], [6.499, 6.533, 16.503], [2.868, 3.058, 17.788], [0.739, 8.376, 21.892], [4.546, 8.379, 20.368], [5.661, 10.129, 20.082], [4.257, 4.816, 18.292], [5.38, 4.84, 16.625], [1.7, 1.418, 18.146], [0.739, 1.377, 21.895], [8.381, 6.63, 19.885], [9.452, 1.301, 18.26], [1.185, 6.566, 16.344], [5.429, 8.243, 16.249], [3.18, 4.88, 21.844], [8.021, 6.66, 17.825], [0.409, 6.624, 20.082], [3.422, 0.43, 12.865], [4.052, 6.338, 16.247], [1.759, 8.32, 18.037], [7.928, 10.138, 17.717], [9.48, 8.416, 18.14], [0.412, 3.127, 20.082], [3.13, 10.126, 19.884], [0.486, 0.954, 14.48], [9.796, 4.875, 20.369], [8.915, 7.04, 15.968], [4.188, 3.184, 16.255], [0.234, 1.398, 16.678], [1.532, 2.918, 16.061], [8.431, 1.381, 21.844], [1.882, 10.126, 21.469], [0.248, 8.29, 16.522], [1.216, 10.105, 16.522], [6.978, 8.418, 18.016], [9.796, 1.378, 20.368], [5.988, 1.377, 21.897], [7.132, 6.628, 21.471], [8.182, 3.15, 17.835], [3.181, 8.377, 21.842], [2.755, 6.561, 17.749], [3.18, 1.379, 21.837], [6.938, 4.69, 17.966], [8.428, 4.878, 21.84], [4.546, 4.878, 20.369], [9.515, 5.018, 18.058], [8.431, 8.378, 21.844], [8.38, 10.129, 19.886], [0.341, 4.668, 16.29], [5.66, 3.128, 20.083], [3.131, 6.628, 19.885], [5.989, 8.38, 21.895], [4.201, 8.554, 14.76], [0.407, 10.126, 20.082], [7.64, 5.115, 14.714], [4.548, 1.377, 20.366], [7.134, 10.128, 21.473], [5.66, 6.629, 20.081], [4.244, 8.523, 17.97], [4.801, 7.79, 13.034], [5.461, 5.931, 12.536], [0.09, 8.782, 14.537], [7.836, 1.392, 12.291], [6.553, 3.106, 15.591], [9.009, 10.267, 13.108], [9.726, 8.941, 11.452], [1.743, 4.735, 17.874], [2.502, 1.36, 14.294], [6.306, 10.13, 16.285]]}, "structure_after_r2SCAN": {"cell_angstrom": [10.5, 10.5, 27.0], "elements": "Si O Si O Si O Si Si O O O Si O Si O O O Si O O O O Si O Si O O O O Si O O O O O O Si Si Si Si Si O O O O O Si O O O O O O O O O Si O O O Si Si O O O Si O Si O O Si Si O O Hf Hf O O Hf O Hf O O O O Hf Hf O Hf O Hf O O Hf O O O O O Hf O Hf O O O O Hf O O O O Hf O O Hf O O Hf Hf O O Hf O Hf Hf O Hf O O O Hf O O O Hf O O O O O O Hf Hf O O Zr O O Yb O O Yb O Zr O", "tags": "01010000111111011111110110011001001011101000011110000010000101001101001012122112212112211222111221112121111122121111221112221212122122122212122211111111111", "positions_angstrom": [[3.743, 9.258, 7.199], [5.045, 4.154, 10.567], [0.996, 9.025, 6.358], [5.234, 1.584, 11.039], [5.669, 6.847, 7.366], [3.729, 0.395, 7.413], [1.188, 6.043, 6.038], [9.689, 3.949, 5.807], [0.568, 6.867, 12.038], [5.65, 9.773, 11.963], [0.68, 2.791, 11.661], [8.735, 1.221, 9.26], [1.717, 6.984, 9.762], [2.194, 3.429, 11.689], [6.398, 7.084, 8.791], [8.922, 7.023, 13.134], [6.574, 3.697, 12.559], [7.898, 6.792, 14.436], [0.213, 4.374, 9.729], [8.701, 0.139, 10.435], [8.463, 2.418, 13.527], [2.814, 3.021, 13.131], [3.985, 4.706, 6.16], [9.13, 10.4, 15.767], [7.507, 3.625, 13.916], [5.349, 4.508, 5.234], [6.988, 3.467, 7.068], [8.815, 2.577, 10.326], [5.617, 1.268, 13.637], [10.188, 5.199, 8.473], [9.614, 4.097, 7.434], [3.213, 7.502, 11.901], [8.946, 6.193, 8.757], [3.477, 3.138, 6.398], [2.274, 5.022, 11.529], [4.702, 2.614, 8.48], [6.096, 4.897, 11.534], [10.052, 5.873, 12.863], [4.502, 2.736, 10.076], [4.295, 1.884, 7.096], [9.981, 3.583, 10.92], [2.595, 9.152, 6.05], [4.532, 5.652, 7.41], [8.241, 4.316, 5.102], [0.747, 9.041, 7.969], [2.945, 2.687, 10.462], [2.028, 6.608, 11.298], [8.194, 7.873, 10.587], [0.235, 5.147, 14.116], [8.18, 1.117, 6.064], [0.695, 7.567, 5.691], [9.844, 1.242, 8.073], [0.072, 10.287, 5.87], [0.232, 5.026, 5.221], [1.036, 9.329, 10.494], [2.716, 5.594, 5.635], [6.854, 4.629, 5.916], [5.634, 1.477, 6.283], [7.288, 1.22, 8.474], [9.421, 4.706, 11.921], [9.772, 1.103, 6.422], [9.762, 10.286, 14.219], [5.046, 8.304, 6.863], [3.22, 8.6, 8.592], [7.267, 5.374, 10.547], [7.703, 6.68, 9.679], [6.85, 6.189, 6.426], [1.684, 8.557, 9.246], [0.929, 5.877, 7.65], [10.278, 2.436, 5.623], [4.808, 0.613, 12.341], [7.044, 1.832, 6.978], [6.931, 1.572, 17.301], [3.1, 3.171, 19.509], [5.466, 1.463, 15.749], [1.851, 6.663, 21.096], [5.954, 4.917, 21.52], [6.753, 7.931, 14.105], [2.866, 10.207, 17.414], [0.705, 4.914, 21.522], [1.852, 3.165, 21.096], [4.289, 1.364, 17.857], [8.35, 3.164, 19.51], [3.554, 0.68, 15.576], [9.535, 3.125, 16.06], [9.763, 8.413, 19.992], [7.102, 3.166, 21.096], [6.715, 6.444, 15.891], [2.942, 3.032, 17.424], [0.707, 8.414, 21.516], [4.514, 8.417, 19.991], [5.629, 10.167, 19.706], [4.272, 4.832, 17.953], [5.42, 4.86, 16.332], [1.68, 1.45, 17.845], [0.707, 1.416, 21.519], [8.348, 6.668, 19.509], [9.372, 1.354, 17.93], [1.226, 6.63, 16.042], [5.499, 8.188, 15.932], [3.148, 4.919, 21.468], [8.092, 6.658, 17.463], [0.377, 6.662, 19.706], [3.249, 0.386, 12.638], [4.201, 6.44, 16.003], [1.779, 8.4, 17.672], [7.838, 10.166, 17.399], [9.494, 8.449, 17.82], [0.379, 3.166, 19.706], [3.098, 10.165, 19.508], [0.3, 1.067, 14.232], [9.764, 4.913, 19.993], [9.021, 7.117, 15.677], [4.3, 3.227, 15.922], [0.214, 1.432, 16.433], [1.565, 2.898, 15.761], [8.399, 1.419, 21.467], [1.85, 10.164, 21.093], [0.278, 8.358, 16.203], [1.247, 10.192, 16.154], [6.975, 8.342, 17.593], [9.764, 1.416, 19.992], [5.956, 1.415, 21.521], [7.1, 6.666, 21.095], [8.114, 3.164, 17.439], [3.149, 8.416, 21.466], [2.775, 6.642, 17.406], [3.148, 1.417, 21.461], [6.959, 4.795, 17.678], [8.396, 4.917, 21.464], [4.514, 4.917, 19.992], [9.55, 5.07, 17.718], [8.399, 8.416, 21.468], [8.348, 10.167, 19.51], [0.4, 4.702, 16.035], [5.628, 3.166, 19.707], [3.099, 6.666, 19.509], [5.957, 8.418, 21.519], [4.265, 8.624, 14.469], [0.375, 10.164, 19.706], [7.944, 5.136, 14.252], [4.516, 1.416, 19.99], [7.102, 10.166, 21.097], [5.628, 6.668, 19.705], [4.256, 8.556, 17.646], [4.954, 8.013, 12.745], [5.555, 6.106, 12.42], [0.1, 8.916, 14.205], [7.577, 1.23, 12.057], [6.722, 3.278, 15.361], [8.75, 10.237, 12.996], [9.719, 8.861, 11.491], [1.827, 4.763, 17.503], [2.341, 1.384, 14.096], [6.252, 10.11, 16.019]]}, "run_times": ["melt and quench of 2 cells with the learned potential PET-MAD, 64 runs (155 atoms): 2,494 to 3,785 s each on 4 vCPUs (AMD EPYC, Intel Xeon).", "r²SCAN relaxation in VASP, 128 runs (155 atoms): 905 to 5,719 s each on 16 vCPUs (AMD EPYC, Intel Xeon).", "HSE06 single point in VASP, 4 runs (155 atoms): 1,157 to 1,692 s each on 16 vCPUs (AMD EPYC, Intel Xeon)."]}